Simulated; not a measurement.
{"series": "The ions of La(OH)ₙ, in the gas", "what_changes": "the number of OH ligands, n", "about": "These values are gathered from the members' own records, and the series may have further members that aren't given here. A pair of members is compared in the methods that have both. The methods disagree on it if two put it in opposite orders, each by more than any stated margin, and it's otherwise too close to tell if one is within that margin. Signs are counted likewise. A percentage is null where the mean size is within the margin. Agreement between methods doesn't show that they're right.", "quantities": [{"quantity": "the vertical ionisation energy, in eV", "methods_and_checks": ["Single points in PySCF, in a triple-zeta basis with diffuse functions (quadruple zeta for CCSD(T)), on ωB97X-D3(BJ) structures, with a shared spin–orbit shift and, unless the value is vertical, zero-point energy. A member may never have been made. The check that follows covers only the members that are marked as within it. On 24 measured vertical ionisation energies of transition metals' compounds (d⁰ and d¹⁰ halides and oxides, metallocenes and two carbonyls), ωB97M-V is off by a mean of 0.22 eV (2.3%), which passes the limit of 5% that was set beforehand, as do its trends."], "members": [{"member": "La(OH)", "note": "The lowest state of La(OH)⁺ at the neutral's structure differs from the neutral's by more than one electron's orbital, so a spectrum's first strong band may be another's.", "ωB97M-V": 5.34, "PBE0-D3(BJ)": 5.33, "r²SCAN-D4": 5.34, "B2GP-PLYP-D3(BJ)": 5.44, "CCSD(T)": 5.54}, {"member": "La(OH)2", "ωB97M-V": 5.0, "PBE0-D3(BJ)": 5.14, "r²SCAN-D4": 5.09, "B2GP-PLYP-D3(BJ)": 5.12, "CCSD(T)": 5.1}, {"member": "La(OH)3", "ωB97M-V": 10.34, "PBE0-D3(BJ)": 9.66, "r²SCAN-D4": 9.24, "B2GP-PLYP-D3(BJ)": 10.1, "CCSD(T)": 10.41}], "agreement": {"margin": 0.05, "all methods": {"on_each_member's_sign": {"agree": 3, "disagree": 0}, "on_each_pair's_order": {"agree": 3, "disagree": 0}}, "PBE0-D3(BJ) against ωB97M-V": {"on_each_member's_sign": {"agree": 3, "disagree": 0}, "on_each_pair's_order": {"agree": 3, "disagree": 0}, "mean_difference": -0.183, "mean_absolute_difference_as_percent_of_the_mean_size": 4.0, "mean_absolute_difference_in_changes_between_members_as_percent_of_their_mean_size": 15.4}, "r²SCAN-D4 against ωB97M-V": {"on_each_member's_sign": {"agree": 3, "disagree": 0}, "on_each_pair's_order": {"agree": 3, "disagree": 0}, "mean_difference": -0.337, "mean_absolute_difference_as_percent_of_the_mean_size": 5.8, "mean_absolute_difference_in_changes_between_members_as_percent_of_their_mean_size": 22.3}, "B2GP-PLYP-D3(BJ) against ωB97M-V": {"on_each_member's_sign": {"agree": 3, "disagree": 0}, "on_each_pair's_order": {"agree": 3, "disagree": 0}, "mean_difference": -0.00667, "mean_absolute_difference_as_percent_of_the_mean_size": 2.2, "mean_absolute_difference_in_changes_between_members_as_percent_of_their_mean_size": 6.7}, "CCSD(T) against ωB97M-V": {"on_each_member's_sign": {"agree": 3, "disagree": 0}, "on_each_pair's_order": {"agree": 3, "disagree": 0}, "mean_difference": 0.123, "mean_absolute_difference_as_percent_of_the_mean_size": 1.8, "mean_absolute_difference_in_changes_between_members_as_percent_of_their_mean_size": 2.4}}}, {"quantity": "the adiabatic ionisation energy, in eV", "methods_and_checks": ["Single points in PySCF, in a triple-zeta basis with diffuse functions (quadruple zeta for CCSD(T)), on ωB97X-D3(BJ) structures, with a shared spin–orbit shift and, unless the value is vertical, zero-point energy. A member may never have been made. Each ion has the lowest form that any start reached. Other isomers weren't searched for, and may lie lower. The check that follows covers only the members that are marked as within it. On 23 measured adiabatic ionisation energies of transition metals' compounds (small oxides, carbonyls, Cp compounds and three monofluorides), ωB97M-V is off by a mean of 0.22 eV (2.9%), which passes the limit of 5% that was set beforehand, as do its trends."], "members": [{"member": "La(OH)", "ωB97M-V": 5.34, "PBE0-D3(BJ)": 5.32, "r²SCAN-D4": 5.33, "B2GP-PLYP-D3(BJ)": 5.44, "CCSD(T)": 5.54}, {"member": "La(OH)2", "ωB97M-V": 4.86, "PBE0-D3(BJ)": 4.97, "r²SCAN-D4": 4.94, "B2GP-PLYP-D3(BJ)": 5.0, "CCSD(T)": 4.97}, {"member": "La(OH)3", "ωB97M-V": 9.18, "PBE0-D3(BJ)": 8.95, "r²SCAN-D4": 8.77, "B2GP-PLYP-D3(BJ)": 9.25, "CCSD(T)": 9.34}], "agreement": {"margin": 0.05, "all methods": {"on_each_member's_sign": {"agree": 3, "disagree": 0}, "on_each_pair's_order": {"agree": 3, "disagree": 0}}, "PBE0-D3(BJ) against ωB97M-V": {"on_each_member's_sign": {"agree": 3, "disagree": 0}, "on_each_pair's_order": {"agree": 3, "disagree": 0}, "mean_difference": -0.0467, "mean_absolute_difference_as_percent_of_the_mean_size": 1.9, "mean_absolute_difference_in_changes_between_members_as_percent_of_their_mean_size": 7.9}, "r²SCAN-D4 against ωB97M-V": {"on_each_member's_sign": {"agree": 3, "disagree": 0}, "on_each_pair's_order": {"agree": 3, "disagree": 0}, "mean_difference": -0.113, "mean_absolute_difference_as_percent_of_the_mean_size": 2.6, "mean_absolute_difference_in_changes_between_members_as_percent_of_their_mean_size": 11.3}, "B2GP-PLYP-D3(BJ) against ωB97M-V": {"on_each_member's_sign": {"agree": 3, "disagree": 0}, "on_each_pair's_order": {"agree": 3, "disagree": 0}, "mean_difference": 0.103, "mean_absolute_difference_as_percent_of_the_mean_size": 1.6, "mean_absolute_difference_in_changes_between_members_as_percent_of_their_mean_size": 1.6}, "CCSD(T) against ωB97M-V": {"on_each_member's_sign": {"agree": 3, "disagree": 0}, "on_each_pair's_order": {"agree": 3, "disagree": 0}, "mean_difference": 0.157, "mean_absolute_difference_as_percent_of_the_mean_size": 2.4, "mean_absolute_difference_in_changes_between_members_as_percent_of_their_mean_size": 2.1}}}, {"quantity": "the adiabatic electron affinity, in eV", "methods_and_checks": ["Single points in PySCF, in a triple-zeta basis with diffuse functions (quadruple zeta for CCSD(T)), on ωB97X-D3(BJ) structures, with a shared spin–orbit shift and, unless the value is vertical, zero-point energy. A member may never have been made. Each ion has the lowest form that any start reached. Other isomers weren't searched for, and may lie lower. The check that follows covers only the members that are marked as within it. On 36 measured adiabatic electron affinities of transition metals' compounds (mostly oxides and carbonyls, with only two halides), ωB97M-V is off by a mean of 0.20 eV (9.8%), which passes the limit of 12% that was set beforehand, as do its trends."], "members": [{"member": "La(OH)", "note": "In the reference determinant of B2GP-PLYP-D3(BJ), La(OH)⁻ is a mixture of spins (⟨S²⟩ is 0.93, against 0.75 for a pure doublet), which makes B2GP-PLYP-D3(BJ) less sure.", "ωB97M-V": 0.34, "PBE0-D3(BJ)": 0.49, "r²SCAN-D4": 0.49, "B2GP-PLYP-D3(BJ)": 0.35, "CCSD(T)": 0.46}, {"member": "La(OH)2", "ωB97M-V": 0.58, "PBE0-D3(BJ)": 0.51, "r²SCAN-D4": 0.39, "B2GP-PLYP-D3(BJ)": 0.58, "CCSD(T)": 0.76}, {"member": "La(OH)3", "ωB97M-V": 0.17, "PBE0-D3(BJ)": 0.33, "r²SCAN-D4": 0.33, "B2GP-PLYP-D3(BJ)": 0.3, "CCSD(T)": 0.34}], "agreement": {"margin": 0.05, "all methods": {"on_each_member's_sign": {"agree": 3, "disagree": 0}, "on_each_pair's_order": {"agree": 1, "disagree": 1, "too_close_to_tell": 1}}, "PBE0-D3(BJ) against ωB97M-V": {"on_each_member's_sign": {"agree": 3, "disagree": 0}, "on_each_pair's_order": {"agree": 2, "disagree": 0, "too_close_to_tell": 1}, "mean_difference": 0.08, "mean_absolute_difference_as_percent_of_the_mean_size": 34.9, "mean_absolute_difference_in_changes_between_members_as_percent_of_their_mean_size": 56.1}, "r²SCAN-D4 against ωB97M-V": {"on_each_member's_sign": {"agree": 3, "disagree": 0}, "on_each_pair's_order": {"agree": 2, "disagree": 1}, "mean_difference": 0.04, "mean_absolute_difference_as_percent_of_the_mean_size": 45.9, "mean_absolute_difference_in_changes_between_members_as_percent_of_their_mean_size": 85.4}, "B2GP-PLYP-D3(BJ) against ωB97M-V": {"on_each_member's_sign": {"agree": 3, "disagree": 0}, "on_each_pair's_order": {"agree": 2, "disagree": 0, "too_close_to_tell": 1}, "mean_difference": 0.0467, "mean_absolute_difference_as_percent_of_the_mean_size": 12.8, "mean_absolute_difference_in_changes_between_members_as_percent_of_their_mean_size": 31.7}, "CCSD(T) against ωB97M-V": {"on_each_member's_sign": {"agree": 3, "disagree": 0}, "on_each_pair's_order": {"agree": 3, "disagree": 0}, "mean_difference": 0.157, "mean_absolute_difference_as_percent_of_the_mean_size": 43.1, "mean_absolute_difference_in_changes_between_members_as_percent_of_their_mean_size": 14.6}}}, {"quantity": "the peak of the total cross section for ionisation by electrons, in Å²", "methods_and_checks": ["The binary-encounter-Bethe (BEB) model, on PySCF's Hartree–Fock orbitals with its threshold moved to DFT's ionisation energy, or on G₀W₀'s levels from ωB97X-D3(BJ). Both have core potentials beyond Ne. On 1 measured peak cross section of a transition metal's compound, BEB on Hartree–Fock's levels is off by 0.30 Å² (2.0%), but that is too few to judge."], "members": [{"member": "La(OH)", "BEB on Hartree–Fock's levels": 9.95, "BEB on G₀W₀'s levels": 10.4}, {"member": "La(OH)2", "BEB on Hartree–Fock's levels": 9.82, "BEB on G₀W₀'s levels": 11.2}, {"member": "La(OH)3", "BEB on Hartree–Fock's levels": 10.6, "BEB on G₀W₀'s levels": 12.4}], "agreement": {"BEB on G₀W₀'s levels against BEB on Hartree–Fock's levels": {"on_each_member's_sign": {"agree": 3, "disagree": 0}, "on_each_pair's_order": {"agree": 2, "disagree": 1}, "mean_difference": 1.21, "mean_absolute_difference_as_percent_of_the_mean_size": 12.0, "mean_absolute_difference_in_changes_between_members_as_percent_of_their_mean_size": 173.1}}}, {"quantity": "the mean static electronic polarisability, in Å³", "methods_and_checks": ["ωB97M-V without its VV10 term, in PySCF, with all electrons in x2c-TZVPPall and diffuse functions. The polarisability is the electronic part alone, from the dipole in small static fields. The check that follows covers only the members that are marked as within it. On 16 measured polarisabilities (of hydrides, halides, three metallocenes and OsO4), ωB97M-V is off by a mean of 0.31 Å³ (3.6%), which passes the limit of 6% that was set beforehand, as do its trends."], "members": [{"member": "La(OH)", "ωB97M-V": 27.6}, {"member": "La(OH)2", "ωB97M-V": 25.7}, {"member": "La(OH)3", "ωB97M-V": 8.17}]}]}